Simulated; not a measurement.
{"formula": "K2Mg2(SO4)3", "space_group": "P2_13", "property": "band gap", "method": {"name": "HSE06, without phonons or spin–orbit coupling, but for the values that name the coupling", "program": "dft"}, "notes": ["HSE06's band edges were sought on its k-mesh, at points where the ground state's bands lie at or near their edges, and where its own levels pointed to a narrower gap. So a place that symmetry doesn't fix is usually taken from those bands, and is only rough.", "Coordinates of k are in the reciprocal axes of the conventional cell."], "values": {"band_gap_eV": 7.69, "gap_type": "indirect, but nearly direct", "valence_top_at": "near k = (0.22, 0, 0)", "conduction_bottom_at": "Γ", "least_direct_gap_eV": 7.71, "least_direct_gap_at": "Γ", "band_gap_with_spin_orbit_eV": 7.69}, "structure": {"cell": {"a": 9.926}, "sites": [["K", "4a", 0.0671, 0.0671, 0.0671], ["K", "4a", 0.2985, 0.2985, 0.2985], ["Mg", "4a", 0.5851, 0.5851, 0.5851], ["Mg", "4a", 0.8486, 0.8486, 0.8486], ["S", "12b", 0.0342, 0.7312, 0.1264], ["O", "12b", -0.0011, 0.0893, 0.3489], ["O", "12b", 0.013, 0.8068, 0.2529], ["O", "12b", 0.0242, 0.9443, 0.7909], ["O", "12b", 0.08, 0.1753, 0.7445]], "relaxed_in": "r²SCAN", "starting_structure": "a measured one from the Crystallography Open Database"}, "ground_state": {"method": "r²SCAN", "program": "dft", "energy_above_hull_meV_per_atom": 0, "band_gap_eV": 6.54, "magnetic_order": "none"}, "notes_on_the_results": {"notes": ["At their nearest, the two edges' k-points lie 0.14 Å⁻¹ apart.", "Spin–orbit coupling doesn't change the gap in r²SCAN on this structure, and so is taken not to change HSE06's."], "on_the_method": {"known_error": "In our tests on 19 crystals other than halides to which it gave over 6 eV, HSE06 missed the measured gap, mostly an edge of absorption, by 0.65 eV on average, and was usually too narrow."}}, "run_times": {"this_property": ["HSE06 single point with band energies (76 atoms, 2×2×2 k-mesh, bands at 2 k-points): 51 s on 32 vCPUs (Intel Xeon).", "r²SCAN+SOC single point with band energies (76 atoms, 3×3×3 k-mesh, with a search for the band edges over many further k-points): 5.1 min on 16 vCPUs (AMD EPYC).", "Together these used 1.8 vCPU-hours.", "Of these, the runs added for a study of the band edges with spin–orbit coupling (methods run: r²SCAN+SOC) used 82 vCPU-minutes.", "A calculation may also rest on runs that weren't added for it."]}}